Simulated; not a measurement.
{"formula": "LaAgZn3", "space_group": "P6_3/mmc", "property": "electric field gradients and quadrupole couplings", "method": {"name": "r²SCAN", "program": "dft", "known_error": "In our tests on 74 crystals, 83 quadrupole couplings of various elements lay typically 10% from the measured ones, and within 25% four times in five, though small ones can be far off."}, "notes": ["The gradients are for atoms at rest. Vzz is the tensor's principal value of largest size. A coupling is the size of eQVzz/h, for the isotope's tabulated quadrupole moment Q (Stone, IAEA, INDC(NDS)-0833, 2021)."], "caution": "Some of these results are doubtful; see the notes after them.", "structure": {"cell": {"a": 6.439, "c": 5.639}, "sites": [["La", "2c", "1/3", "2/3", 0.25], ["Ag", "2a", 0, 0, 0], ["Zn", "6h", 0.8019, 0.6038, 0.25]], "relaxed_in": "r²SCAN", "starting_structure": "a calculated one from the Alexandria database"}, "values": {"sites": {"La": {"Vzz_1e21_V_per_m2": -0.82, "asymmetry": 0.0, "Vzz_axis": "along c", "isotope": "139La", "quadrupole_coupling_size_MHz": 4.09, "highest_NQR_line_MHz": 0.876}, "Ag": {"Vzz_1e21_V_per_m2": -1.86, "asymmetry": 0.0}, "Zn": {"Vzz_1e21_V_per_m2": -3.29, "asymmetry": 0.22, "isotope": "67Zn", "quadrupole_coupling_size_MHz": 9.71, "highest_NQR_line_MHz": 2.89}}}, "ground_state": {"method": "r²SCAN", "program": "dft", "energy_above_hull_meV_per_atom": 93, "magnetic_order": "none"}, "notes_on_the_results": {"notes": ["At La, a coarser mesh of k-points changes the gradient by 22%.", "At Ag and Zn, a coarser mesh of k-points may change the gradient by up to a quarter, or by 0.04 × 10²¹ V/m² where it is small."]}, "run_times": {"this_property": ["r²SCAN single point with electric field gradients (10 atoms, 2,535 k-points): 25 s on 16 vCPUs (Intel Xeon).", "r²SCAN single point with electric field gradients (10 atoms, 1,100 k-points): 47 s on 4 vCPUs (Intel Xeon).", "Together these used 9.8 vCPU-minutes."]}}